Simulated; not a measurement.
{"formula": "CdS2O3·2H2O", "space_group": "P2_1/c", "property": "lattice thermal conductivity", "of": {"temperature_K": 600}, "method": {"name": "the phonons' Boltzmann equation with three-phonon, four-phonon and isotope scattering, and wave-like tunnelling between branches, on forces from r²SCAN+rVV10", "program": "The DFT code, phono3py 4.13 and FourPhonon 1.3, with our own scripts for the force constants", "known_error": "In our tests near 300 K, some in PBEsol, crystals that were too anharmonic for this method or had imaginary modes came out at 0.3 to 4 times the measured value."}, "notes": ["An element's sites are numbered in the order in which the structure lists them.", "Wavevectors q are in the reciprocal axes of the conventional cell.", "The remaining notes are on the crystal's structure and ground state.", "The gap in r²SCAN+rVV10 is typically 20 to 30% too narrow, by our tests."], "caution": "Some of these results are doubtful; see the notes after them.", "values": {"conductivity_W_per_m_K": null}, "structure": {"cell": {"a": 5.598, "b": 7.082, "c": 14.014, "beta": 101.51}, "sites": [["Cd", "4e", 0.1286, 0.172, 0.181], ["H", "4e", 0.2472, 0.1649, 0.9818], ["H", "4e", 0.2221, 0.627, 0.4943], ["H", "4e", 0.326, 0.139, 0.5335], ["H", "4e", 0.3826, 0.6398, 0.4164], ["S", "4e", -0.008, 0.5298, 0.1669], ["S", "4e", 0.3039, 0.6818, 0.1601], ["O", "4e", 0.2146, 0.6312, 0.6214], ["O", "4e", 0.2274, 0.5894, 0.4274], ["O", "4e", 0.2979, 0.2274, 0.0444], ["O", "4e", 0.4256, 0.5844, 0.092], ["O", "4e", 0.4516, 0.6998, 0.2589]], "relaxed_in": "r²SCAN+rVV10", "starting_structure": "a measured one from the Crystallography Open Database"}, "ground_state": {"method": "r²SCAN+rVV10", "program": "dft", "energy_above_hull_meV_per_atom": 39, "magnetic_order": "none"}, "notes_on_the_results": {"notes": ["The conductivity isn't settled, since at 600 K the calculated widths of its phonons are on average 77.9% of their frequencies, counting none as over 100%, and we trust this perturbation theory only up to 8%. Without four-phonon scattering, whose calculated rates are unsure once they are so high, the mean width would be 11.2%. The fitted force constants give no imaginary phonon.", "Much of the heat would pass by tunnelling between modes, which this method overestimates in a crystal of weakly bound layers, chains or molecules. The solution itself came to 1.90 W/(m K), as a mean over directions. That and the figures below may be far off, and count as no values. In our tests, crystals that were too anharmonic mostly came out at 0.4 to 0.9 times their measured conductivities, but CuI at 4 times. The force constants were fitted to the forces in 70 randomly displaced supercells, with Born charges found by perturbation theory with r²SCAN.", "By direction, the solution came to 1.34 W/(m K) along a, 2.03 along b and 2.38 along c, and its principal values are 1.30, 2.03 and 2.38. The lowest lies 1° from the normal to b and c. The lowest isn't settled, since much of it is tunnelling between modes, which this method overestimates across weakly bound layers or chains.", "The heat capacity is 2.79 MJ/(m³ K). In displacements as large as classical thermal motion's, the cubic forces are 25% of the harmonic ones. The strongest bonds set that figure, which says little of a loosely held atom. Over all the modes, most of which carry little heat, the phonons' widths are on average 77.9% of their frequencies, and would be 11.2% without four-phonon scattering. Four-phonon collisions make 80% of the scattering of those that carry the heat.", "Half of the heat is carried by phonons below 37 cm⁻¹, and nine tenths below 162, in a spectrum that reaches 3638 and whose widest gap runs from 1640 to 3439. Half is carried by free paths of over 0.87 nm, in modes that hold 0.45% of the heat capacity. Half is carried by phonons that are faster than 1.8 km/s, and half by those that live longer than 0.49 ps. These medians follow whichever modes still carry the heat, so more scattering can raise them.", "By frequency, in steps of 50 cm⁻¹ from zero, the shares of the heat are 73, 13, 3, 4, 1 and 1%, with 5% above 300. By branch, counted from the lowest at each wavevector, the first 6 carry 23, 21, 15, 11, 9 and 3%, and the other 138 together 19%.", "These are the 8 modes with the largest shares of the heat on this mesh of 105 wavevectors, each with its number of equivalent wavevectors, its frequency, speed and lifetime, and their joint share: branch 1 at q = (0, 1/5, 0), ×2, 17 cm⁻¹, 1.8 km/s, 4.4 ps, 10.2%; branch 3 at q = (1/7, 0, 0), ×2, 35 cm⁻¹, 3.5 km/s, 1.1 ps, 8.4%; branch 2 at q = (1/7, 1/5, 0), ×4, 35 cm⁻¹, 2.5 km/s, 0.75 ps, 5.5%; branch 2 at q = (1/7, 1/5, −1/3), ×4, 37 cm⁻¹, 2.3 km/s, 0.60 ps, 3.3%; branch 2 at q = (1/7, 0, −1/3), ×2, 23 cm⁻¹, 2.0 km/s, 1.0 ps, 2.5%; branch 1 at q = (1/7, 0, 0), ×2, 15 cm⁻¹, 1.6 km/s, 1.5 ps, 2.5%; branch 4 at q = (0, 0, 1/3), ×2, 32 cm⁻¹, 3.6 km/s, 0.29 ps, 2.4%; branch 1 at q = (0, 1/5, 1/3), ×4, 22 cm⁻¹, 1.6 km/s, 0.71 ps, 2.2%. The modes nearest Γ also stand for the longer waves that the mesh misses, so their shares, and those of the lowest frequencies, depend on the mesh. The four-phonon rates are sampled at random, so the lifetime and share of a mode that is scattered mostly that way can be far off.", "It would be 14% higher without four-phonon scattering, the same with one isotope of each element, and the same by relaxation times. Tunnelling between modes gives 98% of it, or 1.9 W/(m K), which is left out of the shares of the heat above. In grains of 100 nm, whose walls scatter every phonon, it is 1.90 W/(m K), or 100% as much. That includes 1.9 W/(m K) of tunnelling, which was calculated again with the walls' scattering added to the modes' widths. Of the heat in those grains, tunnelling aside, half is carried below 37 cm⁻¹ and nine tenths below 164, and the lowest three branches carry 58%. Tunnelling isn't calculated again for the mean values without four-phonon scattering and with one isotope of each element, but is held at 1.9 W/(m K).", "By the fitted force constants, the lowest optical mode at Γ is 29 cm⁻¹, moving the atoms mostly along a, with 49% of its kinetic energy on Cd, 27% on O and 23% on S (12% on S2 and 11% on S1); and the lowest mode of the waves that double the cell, at q = (0, 0, 1/2), is 19 cm⁻¹, with 45% of its kinetic energy on Cd, 29% on O and 24% on S (12% on S2 and 12% on S1). Under 40 cm⁻¹ the fit can be off by tens of cm⁻¹, and can hide a weak instability. A mode can be low because its atoms are heavy, so these shares needn't show which atom is held most loosely.", "At 600 K its phonons are strongly damped. Heat then also shifts their frequencies, which is left out, and can change the value by a third or more. The widths and the four-phonon share may be too high, and the conductivity too low, since the crystal has stiff bonds, with phonons up to 3638 cm⁻¹, and where such bonds swing, as in a molecular ion, this method can overstate four-phonon scattering. Hydrogen's zero-point motion is large, and its effect on the force constants is left out. In our test, r²SCAN gave LiH 1.5 times its measured conductivity, and NaH 3 times a pressed pellet's.", "In its harmonic spectrum, by frozen waves, a mode at Γ or on the zone's boundary is too soft, beside the calculation's noise, to be sure of its frequency or that it's real."]}, "run_times": {"this_property": ["Drawing of randomly displaced supercells: 10 s on 4 vCPUs (AMD EPYC).", "r²SCAN+rVV10 single point, 74 runs: from 9 s (144 atoms, 2 k-points) to 1.8 min (240 atoms, 6 k-points) on 16 vCPUs, summing to 35 min.", "r²SCAN DFPT permittivity and Born charges with their ground state (48 atoms, 24 k-points, further k-points of its own for the field's response): 52 s on 16 vCPUs (Intel Xeon).", "phono3py and FourPhonon, phonon Boltzmann transport with three-phonon scattering and randomly sampled four-phonon processes, after a fit of force constants to given forces (48 atoms, 105 three-phonon q-points): 24 min on 16 vCPUs (AMD EPYC).", "Together these used 16 vCPU-hours."]}}